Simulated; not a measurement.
{"material": "Ir(001) on ZnGa₂O₄(001) (spinel structure)", "family": "metal films on oxides and halides", "design": {"metal": "Ir(001)", "substrate": "ZnGa2O4(001)"}, "interface": "Ir(001) on ZnGa₂O₄(001) (spinel structure)", "metal_structure": "fcc", "model": "A clean film on a clean face, at 0 K. It is strained to a common cell with at least six of its atoms to a layer, and never to a smaller one or a multiple of that, even where the two lattices match, so it usually meets the face at many different sites. The work of adhesion is the work to part them, or twice the metal's surface energy if that is less. The contact angle follows from it by the Young–Dupré equation.", "method": "r²SCAN+rVV10 with PAW at 450 eV, in the DFT code. The learned potential PET-MAD searched for the face's reconstruction and the film's placing, and DFT relaxed the lowest that it found, with the ceramic's lower half held and the film's outer layers rigid. There is no dipole correction. Each material's crystal and surface energy, and an insulator's band edges, were calculated once beforehand, and aren't among this design's timed runs.", "check_against_measurements": {"summary": "The work of adhesion was compared with published wetting, mostly read at second hand (Harding 1970, Ogino 1973, Li 1992, Gladkikh 2015, and others). Nearly all is of liquid drops, whose works were divided by 0.78, the median ratio of the liquids' measured tensions to the calculated surface energies. On 46 pairs, changes were 0.73 J/m² off, against 0.84 for predicting none, but changes of substrate alone were no better than predicting none, and Fe, Co and Ni on silica came out about 1 J/m² too low. So the least change is supported only for a change of metal. A single contact angle, fitted to all pairs, does better, at 0.60. Pairs that reacted in the laboratory were left out, though some are allowed here, such as Ti on MgO. The angle was not scored, and the height and the barrier are unchecked. Three pairs that were found later, on Y₂O₃ and BaTiO₃, were missed by 0.4 to 0.6 J/m², and leave those figures nearly as they are. Only 16 of the listed crystals were compared, so the rest are unchecked, as are films of Sb, Bi and compounds.", "properties": {"work of adhesion": {"bar": "missed, with an error in a change of 0.73 J/m² where at most 0.45 was allowed, and 73% of signs right where 80% were needed", "least_change_taken_as_resolved": "0.8 J/m²"}}, "failed": {"a work of adhesion's change between two substrates": "an error in a change of 0.68 J/m², against a bar of 0.45 and 0.60 for predicting no change"}}, "warnings": ["This face is polar, so half of its outermost plane was moved to the slab's other side. A real one may be compensated otherwise."], "caution": "Some of these results are doubtful; see the notes after them.", "work_of_adhesion_J_per_m2": 1.56, "work_to_part_J_per_m2": 1.56, "work_to_part_before_sides_relax_J_per_m2": 2.28, "work_to_part_by_PET_MAD_J_per_m2": 0.95, "given_back_as_sides_relax_J_per_m2": {"film": 0.15, "ceramic": 0.56}, "contact_angle_degrees": 124, "metal_surface_energy_J_per_m2": 3.55, "ceramic_surface_energy_mean_of_both_faces_J_per_m2": 1.59, "first_layer_above_highest_ceramic_atom_angstrom": 1.78, "first_layer_to_nearest_ceramic_atom": {"Ir–Zn": {"least_angstrom": 2.48, "mean_angstrom": 3.45, "film_atoms": 9, "film_atoms_near_the_least": 2, "near_means_within_angstrom": 0.35}, "Ir–O": {"least_angstrom": 2.17, "mean_angstrom": 2.68, "film_atoms": 9, "film_atoms_near_the_least": 4, "near_means_within_angstrom": 0.35}, "Ir–Ga": {"least_angstrom": 2.57, "mean_angstrom": 3.1, "film_atoms": 9, "film_atoms_near_the_least": 5, "near_means_within_angstrom": 0.35}}, "in_the_top_angstrom_of_a_cell_of_the_bare_face": "1 Zn, 8 O and 4 Ga", "area_angstrom2": 69.0, "film_principal_strains": [0.0212, 0.0212], "angle_as_laid_between_film_shortest_in_plane_bond_and_face_shortest_repeat_degrees": 0.0, "k_mesh": [3, 3, 1], "electron_barrier_with_HSE06_edges_eV": 1.54, "ceramic_HSE06_gap_on_its_mesh_eV": 4.47, "barrier_range_over_the_middle_atoms_eV": 0.69, "barrier_definition": "The bulk's HSE06 conduction edge, lined up on the electrostatic potential at the slab's middle atoms, less the slab's r²SCAN+rVV10 Fermi level. The range is the span of those atoms' line-ups. That span is between single sites of a thin, relaxed slab, and isn't the mean's error. In 173 test designs the innermost atoms alone moved the mean by at most about 0.25 eV.", "bulk_HSE06_and_r2SCAN_edges_seconds_on_16_CPUs": 36, "structure_relaxed_by_PET_MAD": {"cell_angstrom": [[5.874, 5.874, 0.0], [-5.874, 5.874, 0.0], [0.0, 0.0, 25.796]], "elements": ["Zn", "O", "O", "O", "O", "Ga", "Ga", "Ga", "Ga", "O", "O", "O", "O", "Zn", "Zn", "O", "O", "O", "O", "Ga", "Ga", "Ga", "Ga", "O", "O", "O", "O", "Zn", "Zn", "O", "O", "O", "O", "Ga", "Ga", "Ga", "Ga", "O", "O", "O", "O", "Zn", "Zn", "O", "O", "O", "O", "Ga", "Ga", "Ga", "Ga", "O", "O", "O", "O", "Zn", "Ir", "Ir", "Ir", "Ir", "Ir", "Ir", "Ir", "Ir", "Ir", "Ir", "Ir", "Ir", "Ir", "Ir", "Ir", "Ir", "Ir", "Ir", "Ir", "Ir", "Ir", "Ir", "Ir", "Ir", "Ir", "Ir", "Ir", "Ir", "Ir", "Ir", "Ir", "Ir", "Ir", "Ir", "Ir", "Ir"], "positions_angstrom": [[2.903, 7.26, 5.5], [-0.075, 11.529, 5.812], [0.06, 5.662, 5.837], [0.049, 8.982, 5.816], [-0.064, 3.116, 5.792], [-1.425, 10.181, 5.978], [-1.386, 4.456, 6.042], [1.412, 4.307, 5.982], [1.374, 10.328, 6.044], [2.925, 5.505, 5.52], [-2.939, 5.584, 6.001], [2.936, 3.104, 6.032], [-2.947, 3.091, 5.965], [-0.017, 7.323, 6.826], [-0.024, 1.449, 6.78], [1.624, 4.416, 7.949], [-4.261, 4.379, 7.982], [4.241, 4.427, 7.955], [-1.622, 4.367, 7.987], [-2.932, 8.774, 7.93], [2.927, 8.798, 8.084], [-2.933, 5.865, 7.937], [2.926, 5.813, 8.22], [-1.61, 7.318, 8.068], [4.234, 7.297, 8.084], [-4.289, 7.318, 7.998], [1.628, 7.296, 8.074], [-0.0, 10.279, 9.057], [-0.0, 4.405, 9.057], [-2.962, 8.708, 9.965], [2.906, 8.604, 10.047], [-2.941, 6.01, 9.947], [2.889, 5.974, 10.152], [1.423, 1.494, 9.966], [1.442, 7.311, 10.104], [-1.492, 7.33, 10.01], [4.386, 7.327, 10.164], [0.006, 8.625, 10.138], [-0.068, 2.845, 10.241], [0.049, 5.974, 10.303], [-0.053, 0.153, 10.126], [2.892, 4.32, 11.3], [-2.956, 4.392, 11.076], [-1.374, 7.382, 11.941], [-1.304, 1.372, 12.142], [1.347, 1.491, 11.919], [1.218, 7.435, 12.399], [-0.061, 5.885, 12.288], [5.919, 5.869, 12.132], [-0.008, 8.878, 12.086], [-0.087, 2.912, 12.235], [1.243, 4.386, 12.467], [1.251, 10.306, 12.023], [-1.302, 10.253, 12.456], [-1.472, 4.411, 12.419], [-2.927, 6.809, 12.859], [-0.542, 14.156, 14.746], [1.335, 12.212, 14.73], [-2.446, 16.148, 14.495], [-2.52, 12.228, 14.66], [-0.66, 10.242, 14.571], [-4.472, 14.056, 14.499], [1.414, 16.108, 14.601], [3.336, 14.152, 14.827], [-0.576, 18.075, 14.77], [-0.578, 16.098, 16.506], [1.368, 14.171, 16.527], [3.318, 12.147, 16.522], [-2.577, 14.168, 16.463], [-0.605, 12.149, 16.515], [1.412, 10.161, 16.316], [-4.47, 12.19, 16.486], [-2.563, 10.294, 16.502], [-0.528, 8.325, 16.498], [-0.582, 14.155, 18.379], [1.376, 12.197, 18.379], [-2.539, 16.112, 18.379], [-2.539, 12.197, 18.379], [-0.582, 10.239, 18.379], [-4.497, 14.155, 18.379], [1.376, 16.112, 18.379], [3.334, 14.155, 18.379], [-0.582, 18.07, 18.379], [-0.582, 16.112, 20.296], [1.376, 14.154, 20.296], [3.334, 12.197, 20.296], [-2.539, 14.154, 20.296], [-0.582, 12.197, 20.296], [1.376, 10.239, 20.296], [-4.497, 12.197, 20.296], [-2.539, 10.239, 20.296], [-0.582, 8.281, 20.296]]}, "structure_relaxed_by_DFT": {"cell_angstrom": [[5.874, 5.874, 0.0], [-5.874, 5.874, 0.0], [0.0, 0.0, 25.796]], "elements": ["Zn", "O", "O", "O", "O", "Ga", "Ga", "Ga", "Ga", "O", "O", "O", "O", "Zn", "Zn", "O", "O", "O", "O", "Ga", "Ga", "Ga", "Ga", "O", "O", "O", "O", "Zn", "Zn", "O", "O", "O", "O", "Ga", "Ga", "Ga", "Ga", "O", "O", "O", "O", "Zn", "Zn", "O", "O", "O", "O", "Ga", "Ga", "Ga", "Ga", "O", "O", "O", "O", "Zn", "Ir", "Ir", "Ir", "Ir", "Ir", "Ir", "Ir", "Ir", "Ir", "Ir", "Ir", "Ir", "Ir", "Ir", "Ir", "Ir", "Ir", "Ir", "Ir", "Ir", "Ir", "Ir", "Ir", "Ir", "Ir", "Ir", "Ir", "Ir", "Ir", "Ir", "Ir", "Ir", "Ir", "Ir", "Ir", "Ir"], "positions_angstrom": [[2.903, 7.26, 5.5], [-0.075, 11.529, 5.812], [0.06, 5.662, 5.837], [0.049, 8.982, 5.816], [-0.064, 3.116, 5.792], [-1.425, 10.181, 5.978], [-1.386, 4.456, 6.042], [1.412, 4.307, 5.982], [1.374, 10.328, 6.044], [2.925, 5.505, 5.52], [-2.939, 5.584, 6.001], [2.936, 3.104, 6.032], [-2.947, 3.091, 5.965], [-0.017, 7.323, 6.826], [-0.024, 1.449, 6.78], [1.624, 4.416, 7.949], [-4.261, 4.379, 7.982], [4.241, 4.427, 7.955], [-1.622, 4.367, 7.987], [-2.932, 8.774, 7.93], [2.927, 8.798, 8.084], [-2.933, 5.865, 7.937], [2.926, 5.813, 8.22], [-1.61, 7.318, 8.068], [4.234, 7.297, 8.084], [-4.289, 7.318, 7.998], [1.628, 7.296, 8.074], [0.0, 10.279, 9.057], [0.0, 4.405, 9.057], [-2.953, 8.7, 9.949], [2.916, 8.604, 10.036], [-2.937, 6.01, 9.937], [2.904, 5.973, 10.139], [1.431, 1.486, 9.962], [1.452, 7.312, 10.13], [-1.479, 7.328, 10.007], [4.391, 7.322, 10.167], [0.008, 8.629, 10.122], [-0.057, 2.832, 10.206], [0.044, 5.979, 10.265], [-0.049, 0.153, 10.119], [2.913, 4.315, 11.282], [-2.939, 4.387, 11.064], [-1.362, 7.379, 11.93], [-1.276, 1.391, 12.137], [1.367, 1.494, 11.897], [1.24, 7.42, 12.317], [-0.046, 5.88, 12.267], [5.939, 5.873, 12.132], [0.007, 8.882, 12.071], [-0.054, 2.929, 12.196], [1.258, 4.391, 12.397], [1.268, 10.303, 11.993], [-1.291, 10.264, 12.405], [-1.446, 4.406, 12.354], [-2.917, 6.786, 12.841], [-0.576, 14.15, 14.682], [1.297, 12.22, 14.682], [-2.482, 16.149, 14.464], [-2.577, 12.196, 14.635], [-0.694, 10.244, 14.541], [-4.541, 14.058, 14.478], [1.359, 16.098, 14.562], [3.296, 14.163, 14.785], [-0.611, 18.075, 14.737], [-0.624, 16.091, 16.428], [1.316, 14.185, 16.461], [3.276, 12.129, 16.444], [-2.603, 14.168, 16.397], [-0.637, 12.14, 16.444], [1.386, 10.177, 16.284], [-4.51, 12.188, 16.429], [-2.601, 10.287, 16.446], [-0.546, 8.339, 16.42], [-0.618, 14.152, 18.317], [1.34, 12.194, 18.317], [-2.576, 16.11, 18.317], [-2.576, 12.194, 18.317], [-0.618, 10.236, 18.317], [-4.533, 14.152, 18.317], [1.34, 16.11, 18.317], [3.298, 14.152, 18.317], [-0.618, 18.068, 18.317], [-0.618, 16.11, 20.234], [1.34, 14.152, 20.234], [3.298, 12.194, 20.234], [-2.576, 14.152, 20.234], [-0.618, 12.194, 20.234], [1.34, 10.236, 20.234], [-4.533, 12.194, 20.234], [-2.576, 10.236, 20.234], [-0.618, 8.278, 20.234]]}, "notes_on_the_results": {"warnings": ["The ceramic's top, from which the height is taken, is at its highest Zn, and 0.23 Å above the bare face's. Of the atoms in its outer 1 Å, 1 of 1 Zn has risen by 0.23 Å, 2 of 8 O have risen by 0.10 to 0.21 Å, 1 of 4 Ga has risen by 0.20 Å and 3 of 8 O have sunk by 0.21 to 0.70 Å. The rest have kept their heights within 0.1 Å."]}, "run_times": ["search of a film's placings with PET-MAD (92 atoms): 74 s on 16 vCPUs (AMD EPYC).", "r²SCAN+rVV10 relaxation of a slab, 5 runs (36 to 92 atoms): 27 to 172 s each on 16 vCPUs (AMD EPYC).", "r²SCAN+rVV10 levels of a slab (92 atoms): 62 s on 16 vCPUs (AMD EPYC)."]}